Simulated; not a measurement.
{"material": "amorphous In₈₁Sn₁₉ oxide", "family": "amorphous oxide semiconductors", "design": {"base": "In", "second": "Sn", "second_percent": 19, "third": null, "third_percent": 0, "fourth": null, "fourth_percent": 0}, "nominal_atomic_percent": {"In": 31.21, "O": 61.46, "Sn": 7.32}, "method": "One cell of this glass, which learned potentials quenched from the melt and DFT then relaxed. One cell's values scatter about the glass's. Springs kept the hot anions from pairing. So fast a quench leaves more disorder than a real glass has, and the composition may really crystallise or unmix. VASP then calculated the cells in r²SCAN+rVV10 at one k-point, without spin. A cell counts as relaxed if no force is over 0.15 eV/Å. A learned potential proposes how the ions follow a strain or a field, and directions in which it slides are pinned. That can leave one cell's modulus a fifth too high. The moduli are Voigt's averages, an upper bound. Neighbours are counted within 1.32 times the cation's usual distance to its three nearest anions, and their means are over the cations. The mean bond length averages each kind of bond's median. The formation energy is from the elements' crystals and molecules, whose runs had their own cutoff and k-meshes, with no correction. The electrons' responses are plain r²SCAN's. The spectrum is of independent electrons on a finer mesh, with the empty bands raised by HSE06's shift. Tauc's line is fitted where α is 30,000 to 200,000 per cm, and no gap is given where it ends well below the cells' lowest transitions. The index is at 633 nm, from ε∞ in a finite field, with that spectrum's dispersion.", "check_against_measurements": {"summary": "Against measurements on dense films and bulk glasses of oxides and oxynitrides, this method's mean error, and its root-mean-square error in a change, were: density 1% low and 5% (45 cases); Young's modulus 18% low and 21% (29 cases); index 1% high and 3% (34 cases); dielectric constant κ 3% low and 37% (76 cases); Tauc gap 13% low and 23% (31 cases, and 1 with no value). Over amorphous materials of all sorts, they were 1% high and 2% for 50 bond lengths, and 1% high and 13% for 53 coordination numbers. No formation energy or thermal conductivity was compared.", "properties": {"density": {"bar": "met", "least_change_taken_as_resolved": "12%"}, "Young's modulus": {"bar": "missed, with an error in a change of 21% (23% among films), against a bar of 11% and 64% for predicting no change", "least_change_taken_as_resolved": "26%"}, "refractive index": {"bar": "missed, with an error in a change of 4.1% among films, against a bar of 3.5% and 19% for predicting no change", "least_change_taken_as_resolved": "7%"}, "dielectric constant κ": {"bar": "missed, with an error in a change of 37% (45% among films), against a bar of 15% and 90% for predicting no change", "least_change_taken_as_resolved": "57%"}, "mean bond length": {"bar": "missed, with an error in a change of 2.7% among films, against a bar of 2% and 22% for predicting no change", "least_change_taken_as_resolved": "4%"}, "mean coordination number": {"bar": "missed, with an error in a change of 13% (15% among films), against a bar of 10% and 69% for predicting no change", "least_change_taken_as_resolved": "17%"}}}, "atoms_in_the_cell": {"In": 32, "O": 64, "Sn": 8}, "density_g_per_cm3": 6.751, "youngs_modulus_gpa": 105.514, "mean_coordination": 5.65, "mean_bond_length_angstrom": 2.14, "formation_energy_ev_per_atom": -1.778, "bulk_modulus_gpa": 122.113, "shear_modulus_gpa": 38.907, "failures": [], "structure_from_the_learned_potential": {"cubic_cell_side_angstrom": 11.175, "positions_angstrom": {"In": [[6.933, 10.342, 9.85], [6.775, 10.541, 6.546], [2.426, 5.65, 0.977], [1.497, 9.179, 6.329], [5.341, 6.41, 10.274], [10.581, 6.871, 11.074], [9.857, 10.821, 0.242], [1.316, 7.715, 3.277], [3.364, 2.882, 2.617], [1.304, 0.577, 8.907], [6.692, 6.116, 4.816], [9.458, 8.651, 4.917], [9.554, 1.657, 8.842], [4.181, 11.098, 4.576], [8.868, 3.584, 6.0], [5.929, 2.802, 4.747], [1.962, 9.134, 0.017], [3.555, 3.372, 10.219], [5.432, 4.615, 7.536], [0.185, 3.475, 0.115], [8.583, 2.375, 2.473], [10.24, 8.821, 8.797], [4.47, 1.618, 7.675], [9.708, 5.712, 2.845], [2.963, 4.988, 5.718], [0.438, 3.387, 3.524], [7.339, 7.766, 7.771], [10.488, 0.423, 5.65], [4.231, 8.042, 5.405], [6.898, 2.523, 10.461], [10.884, 6.14, 6.323], [6.239, 4.799, 1.647]], "O": [[9.629, 1.859, 6.821], [3.737, 1.966, 0.774], [3.781, 9.775, 0.982], [10.108, 3.69, 2.015], [8.051, 9.761, 8.075], [2.638, 10.199, 9.489], [3.108, 6.977, 2.386], [2.705, 0.898, 3.339], [4.75, 6.032, 5.959], [5.472, 10.985, 8.264], [6.065, 9.995, 4.696], [1.804, 4.652, 10.313], [10.341, 4.519, 4.774], [5.036, 3.93, 3.277], [10.639, 7.061, 4.234], [8.654, 0.343, 2.146], [6.708, 5.934, 8.435], [5.355, 3.004, 9.063], [6.189, 9.716, 1.863], [3.447, 10.108, 6.399], [4.239, 3.343, 6.349], [0.269, 9.943, 4.485], [10.529, 10.856, 9.244], [2.78, 7.249, 10.678], [8.952, 6.801, 1.215], [7.951, 2.275, 4.426], [6.977, 2.852, 1.304], [10.022, 4.902, 10.562], [5.529, 0.855, 3.023], [2.803, 7.945, 7.79], [6.978, 5.043, 10.783], [4.362, 4.814, 0.499], [7.665, 5.255, 3.181], [3.533, 9.295, 3.766], [1.62, 3.662, 1.669], [8.283, 9.396, 11.126], [0.233, 0.687, 1.144], [8.381, 8.879, 3.096], [8.363, 0.872, 10.332], [6.896, 4.292, 5.963], [8.064, 7.334, 5.838], [11.014, 8.95, 10.917], [8.812, 7.276, 9.302], [5.561, 8.511, 9.644], [5.892, 7.147, 1.111], [11.059, 1.436, 3.909], [0.142, 2.16, 9.758], [5.581, 8.622, 6.949], [8.146, 3.243, 8.92], [2.124, 7.399, 5.198], [10.71, 8.308, 6.748], [2.823, 1.966, 8.805], [5.82, 0.628, 10.788], [0.854, 11.1, 6.951], [9.45, 5.086, 7.404], [1.222, 9.358, 2.018], [0.466, 6.324, 1.705], [3.985, 5.421, 8.913], [8.618, 10.605, 5.232], [5.505, 1.089, 5.908], [5.539, 7.462, 3.806], [0.32, 7.042, 9.137], [2.284, 3.885, 4.19], [1.505, 5.365, 7.141]], "Sn": [[4.163, 9.349, 8.338], [0.931, 11.143, 2.878], [2.14, 6.304, 8.893], [8.508, 5.204, 9.278], [7.355, 10.659, 3.373], [4.794, 0.311, 1.21], [7.616, 8.211, 1.371], [4.568, 8.349, 2.29]]}}, "structure_relaxed_by_dft": {"cubic_cell_side_angstrom": 11.158, "positions_angstrom": {"In": [[6.923, 10.339, 9.84], [6.772, 10.529, 6.536], [2.415, 5.646, 0.974], [1.503, 9.153, 6.324], [5.319, 6.4, 10.255], [10.543, 6.866, 11.049], [9.844, 10.807, 0.247], [1.31, 7.72, 3.278], [3.37, 2.893, 2.612], [1.295, 0.579, 8.892], [6.683, 6.093, 4.809], [9.449, 8.629, 4.913], [9.531, 1.652, 8.828], [4.169, 11.09, 4.578], [8.853, 3.567, 5.993], [5.918, 2.794, 4.73], [1.954, 9.117, 0.006], [3.546, 3.361, 10.21], [5.426, 4.598, 7.523], [0.183, 3.463, 0.118], [8.578, 2.366, 2.47], [10.208, 8.82, 8.772], [4.451, 1.611, 7.656], [9.701, 5.699, 2.835], [2.957, 5.004, 5.699], [0.443, 3.375, 3.518], [7.324, 7.752, 7.769], [10.477, 0.417, 5.64], [4.251, 8.03, 5.384], [6.879, 2.527, 10.452], [10.868, 6.12, 6.32], [6.236, 4.799, 1.647]], "O": [[9.601, 1.838, 6.808], [3.711, 1.957, 0.772], [3.771, 9.766, 0.97], [10.096, 3.682, 2.004], [8.052, 9.751, 8.066], [2.639, 10.189, 9.47], [3.097, 6.973, 2.382], [2.693, 0.902, 3.335], [4.757, 6.027, 5.952], [5.468, 10.974, 8.263], [6.05, 9.978, 4.687], [1.794, 4.648, 10.292], [10.328, 4.499, 4.77], [5.033, 3.959, 3.281], [10.629, 7.041, 4.23], [8.653, 0.333, 2.136], [6.689, 5.925, 8.429], [5.341, 2.991, 9.044], [6.179, 9.722, 1.867], [3.445, 10.109, 6.397], [4.219, 3.334, 6.332], [0.276, 9.912, 4.472], [10.512, 10.845, 9.228], [2.8, 7.239, 10.656], [8.923, 6.785, 1.216], [7.938, 2.251, 4.417], [6.958, 2.842, 1.318], [10.002, 4.886, 10.54], [5.503, 0.884, 3.034], [2.796, 7.934, 7.78], [6.965, 5.017, 10.767], [4.351, 4.803, 0.507], [7.665, 5.232, 3.182], [3.524, 9.283, 3.759], [1.623, 3.668, 1.669], [8.268, 9.379, 11.104], [0.245, 0.71, 1.129], [8.379, 8.868, 3.09], [8.35, 0.879, 10.337], [6.886, 4.274, 5.956], [8.051, 7.32, 5.832], [10.988, 8.945, 10.905], [8.802, 7.258, 9.291], [5.553, 8.499, 9.631], [5.878, 7.142, 1.096], [11.025, 1.427, 3.893], [0.141, 2.17, 9.726], [5.579, 8.614, 6.939], [8.115, 3.226, 8.882], [2.139, 7.361, 5.19], [10.697, 8.29, 6.735], [2.814, 1.957, 8.799], [5.806, 0.638, 10.776], [0.854, 11.072, 6.941], [9.432, 5.075, 7.391], [1.217, 9.35, 2.003], [0.46, 6.322, 1.698], [3.977, 5.404, 8.889], [8.606, 10.583, 5.226], [5.517, 1.09, 5.904], [5.554, 7.447, 3.774], [0.324, 7.046, 9.124], [2.286, 3.843, 4.209], [1.499, 5.346, 7.135]], "Sn": [[4.159, 9.338, 8.328], [0.929, 11.132, 2.864], [2.133, 6.283, 8.879], [8.489, 5.184, 9.258], [7.358, 10.648, 3.381], [4.785, 0.318, 1.215], [7.6, 8.206, 1.372], [4.557, 8.339, 2.277]]}}, "run_times": ["melt and quench on the learned potential PET-MAD-S 1.6 (with VASP's single points, to correct its pressure), 6 runs (101 to 104 atoms): 3,017 to 8,915 s each on 16 vCPUs (AMD EPYC, Intel Xeon).", "r²SCAN+rVV10 relaxation in VASP, 6 runs (101 to 104 atoms): 853 to 3,043 s each on 16 vCPUs (AMD EPYC, Intel Xeon).", "r²SCAN response to a field in VASP, 4 runs (101 to 104 atoms): 3,314 to 3,785 s each on 16 vCPUs (AMD EPYC).", "r²SCAN+rVV10 force constants in VASP, 4 runs (101 to 104 atoms): 1,219 to 1,305 s each on 16 vCPUs (AMD EPYC, Intel Xeon).", "r²SCAN+rVV10 elastic constants in VASP, 6 runs (101 to 104 atoms): 1,345 to 2,197 s each on 16 vCPUs (AMD EPYC, Intel Xeon).", "HSE06 levels in VASP, 4 runs (101 to 104 atoms): 330 to 867 s each on 16 vCPUs (AMD EPYC).", "r²SCAN optical spectrum in VASP, 4 runs (101 to 104 atoms): 1,827 to 3,346 s each on 16 vCPUs (AMD EPYC, Intel Xeon)."]}